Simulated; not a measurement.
{"formula": "LiBa2ReN4", "space_group": "P2_1/m", "property": "phonon spectrum", "method": {"name": "harmonic phonons by finite displacements in r²SCAN", "program": "The DFT code for the forces and phonopy 4.13 for the interpolation, with our own scripts for the force constants and sums", "known_error": "In our tests of r²SCAN on insulators without moments, the highest optical frequency at Γ, without any longitudinal shift, was typically 1.3% from the measured one (91 crystals) and the entropy at 298 K 1.2% (62), with nine in ten within about 6 and 4%, but one soft polar mode was 30% too low."}, "notes": ["The force constants are from frozen waves at 8 distinct wavevectors, on a superlattice that is at least 12 Å across.", "The LO–TO splitting is from Born charges and ε∞ found by perturbation theory with r²SCAN.", "The optical frequencies at Γ are without the shift of the longitudinal modes.", "The sums over the modes are given whether or not the crystal survives to each temperature, and leave out anharmonicity and thermal expansion.", "An instability between the calculated wavevectors could be missed, as could a weak one to a uniform strain.", "The Debye temperature is that of a Debye spectrum with the same mean frequency, and can lie far from the usual one, which rests on the sound waves.", "The dispersion's lines are in the reciprocal axes of the conventional cell, and run from Γ up to the wave that doubles the primitive cell. A point with * is interpolated, which is least sure for the lowest branches, and can make a real mode imaginary. At ζ = 0 the longitudinal modes have their shift for that direction.", "Wavevectors q are in the reciprocal axes of the conventional cell.", "The values leave out spin–orbit coupling.", "The remaining notes are on the crystal's structure and ground state.", "The gap in r²SCAN is typically 20 to 30% too narrow, by our tests."], "values": {"has_imaginary_modes": false, "highest_frequency_cm-1": 980, "optical_frequencies_at_gamma_cm-1": [66, 72, 73, 74, 82, 90, 94, 112, 114, 117, 120, 129, 137, 149, 151, 167, 195, 198, 217, 229, 232, 283, 289, 341, 357, 362, 370, 390, 396, 399, 409, 442, 450, 492, 497, 500, 500, 740, 746, 814, 826, 827, 829, 969, 974], "highest_longitudinal_frequency_at_gamma_cm-1": 979, "frequencies_at_zone_boundary_cm-1": {"q = (1/2, 0, 1/2)": [34, 45, 47, 77, 81, 82, 82, 84, 97, 105, 108, 114, 114, 115, 128, 133, 148, 155, 176, 185, 193, 210, 210, 213, 300, 328, 347, 358, 363, 385, 386, 395, 406, 423, 434, 440, 495, 496, 497, 508, 741, 794, 812, 824, 831, 836, 970, 976], "q = (1/2, 0, 0)": [43, 46, 66, 66, 75, 77, 81, 89, 94, 111, 113, 117, 121, 123, 129, 137, 141, 168, 176, 183, 203, 211, 218, 230, 281, 286, 334, 352, 378, 385, 388, 400, 411, 415, 430, 431, 494, 498, 502, 517, 746, 753, 826, 829, 844, 853, 969, 978], "q = (0, 0, 1/2)": [43, 46, 46, 56, 74, 78, 81, 86, 90, 99, 105, 107, 117, 120, 132, 141, 146, 164, 174, 180, 209, 213, 216, 234, 307, 323, 335, 350, 376, 382, 386, 396, 405, 417, 424, 427, 494, 499, 502, 525, 756, 765, 817, 823, 832, 867, 968, 975], "q = (0, 1/2, 1/2)": [55, 55, 63, 63, 81, 81, 93, 93, 104, 104, 111, 111, 120, 120, 132, 132, 150, 150, 196, 196, 218, 218, 230, 230, 317, 317, 365, 365, 374, 374, 385, 385, 406, 406, 410, 410, 500, 500, 513, 513, 741, 741, 808, 808, 883, 883, 970, 970], "q = (0, 1/2, 0)": [59, 59, 62, 62, 70, 70, 79, 79, 102, 102, 115, 115, 117, 117, 141, 141, 152, 152, 200, 200, 227, 227, 237, 237, 286, 286, 357, 357, 370, 370, 383, 383, 412, 412, 437, 437, 500, 500, 505, 505, 734, 734, 804, 804, 890, 890, 971, 971], "q = (1/2, 1/2, 0)": [60, 60, 77, 77, 82, 82, 95, 95, 100, 100, 112, 112, 124, 124, 142, 142, 152, 152, 199, 199, 223, 223, 232, 232, 282, 282, 361, 361, 366, 366, 388, 388, 410, 410, 421, 421, 496, 496, 508, 508, 741, 741, 822, 822, 875, 875, 970, 970], "q = (1/2, 1/2, 1/2)": [63, 63, 80, 80, 86, 86, 93, 93, 105, 105, 109, 109, 115, 115, 133, 133, 148, 148, 200, 200, 211, 211, 231, 231, 307, 307, 358, 358, 376, 376, 381, 381, 409, 409, 427, 427, 499, 499, 502, 502, 756, 756, 806, 806, 876, 876, 970, 970]}, "dispersion_cm-1": {"(ζ, 0, 0)": {"ζ = 0": [0, 0, 0, 66, 72, 73, 74, 88, 90, 94, 113, 114, 117, 120, 129, 140, 149, 167, 186, 195, 198, 217, 230, 232, 283, 290, 341, 357, 362, 372, 390, 396, 409, 413, 442, 452, 492, 497, 500, 517, 745, 746, 814, 826, 829, 877, 969, 979], "ζ = 1/4*": [28, 31, 55, 64, 71, 75, 82, 84, 88, 108, 113, 114, 117, 122, 128, 141, 145, 170, 177, 192, 198, 215, 222, 233, 282, 288, 337, 352, 375, 375, 394, 395, 409, 414, 436, 443, 493, 499, 500, 517, 743, 752, 824, 826, 829, 870, 968, 980], "ζ = 1/2": [43, 46, 66, 66, 75, 77, 81, 89, 94, 111, 113, 117, 121, 123, 129, 137, 141, 168, 176, 183, 203, 211, 218, 230, 281, 286, 334, 352, 378, 385, 388, 400, 411, 415, 430, 431, 494, 498, 502, 517, 746, 753, 826, 829, 844, 853, 969, 978]}, "(0, ζ, 0)": {"ζ = 0": [0, 0, 0, 68, 72, 73, 74, 82, 90, 94, 112, 117, 120, 129, 137, 142, 149, 151, 180, 197, 198, 217, 229, 232, 283, 289, 352, 357, 370, 376, 390, 396, 399, 409, 442, 450, 497, 500, 500, 503, 740, 746, 814, 827, 829, 899, 969, 974], "ζ = 1/4*": [29, 35, 63, 67, 74, 74, 79, 82, 83, 98, 112, 118, 121, 124, 139, 143, 150, 151, 191, 203, 206, 221, 232, 234, 283, 289, 357, 357, 367, 374, 384, 396, 405, 410, 439, 440, 498, 500, 504, 505, 736, 741, 809, 809, 861, 900, 969, 973], "ζ = 1/2": [59, 59, 62, 62, 70, 70, 79, 79, 102, 102, 115, 115, 117, 117, 141, 141, 152, 152, 200, 200, 227, 227, 237, 237, 286, 286, 357, 357, 370, 370, 383, 383, 412, 412, 437, 437, 500, 500, 505, 505, 734, 734, 804, 804, 890, 890, 971, 971]}, "(0, 0, ζ)": {"ζ = 0": [0, 0, 0, 66, 72, 73, 74, 83, 90, 94, 114, 117, 120, 129, 134, 141, 149, 161, 167, 195, 198, 217, 229, 232, 283, 309, 341, 357, 362, 374, 390, 396, 407, 409, 442, 450, 492, 497, 500, 518, 746, 770, 814, 826, 829, 870, 969, 974], "ζ = 1/4*": [20, 28, 44, 63, 67, 76, 76, 84, 91, 97, 110, 114, 119, 123, 134, 142, 147, 163, 169, 186, 207, 215, 217, 236, 295, 317, 338, 351, 372, 377, 392, 393, 405, 410, 434, 441, 493, 500, 500, 522, 750, 768, 815, 824, 831, 868, 969, 974], "ζ = 1/2": [43, 46, 46, 56, 74, 78, 81, 86, 90, 99, 105, 107, 117, 120, 132, 141, 146, 164, 174, 180, 209, 213, 216, 234, 307, 323, 335, 350, 376, 382, 386, 396, 405, 417, 424, 427, 494, 499, 502, 525, 756, 765, 817, 823, 832, 867, 968, 975]}}, "density_of_states": {"bin_width_cm-1": 50, "percent_of_modes": [2, 17, 16, 6, 9, 2, 3, 11, 8, 4, 4, 0, 0, 0, 3, 1, 5, 3, 0, 4]}, "mean_frequency_cm-1": 341, "mean_frequency_by_element_cm-1": {"Li": 422, "Ba": 100, "Re": 204, "N": 476}, "debye_temperature_of_the_mean_frequency_K": 655, "widest_gap_cm-1": 207, "branch_groups": [{"branches": 24, "range_cm-1": [0, 237], "kinetic_energy_percent": {"Ba": 50, "N": 29, "Re": 20}}, {"branches": 2, "range_cm-1": [279, 328], "kinetic_energy_percent": {"Li": 75, "N": 21}}, {"branches": 10, "range_cm-1": [334, 452], "kinetic_energy_percent": {"N": 88}}, {"branches": 4, "range_cm-1": [492, 527], "kinetic_energy_percent": {"Li": 84, "N": 13}}, {"branches": 6, "range_cm-1": [734, 900], "kinetic_energy_percent": {"N": 91}}, {"branches": 2, "range_cm-1": [967, 980], "kinetic_energy_percent": {"N": 98}}], "zero_point_energy_meV_per_atom": 63.5, "vibrational_free_energy_meV_per_atom": {"50 K": 63, "100 K": 60, "200 K": 47, "298 K": 25, "600 K": -77, "1000 K": -268}, "vibrational_entropy_J_per_K_mol_atoms": {"50 K": 2.9, "100 K": 8.2, "200 K": 17.4, "298 K": 24.5, "600 K": 39.5, "1000 K": 51.5}, "isochoric_heat_capacity_J_per_K_mol_atoms": {"50 K": 5.3, "100 K": 10.3, "200 K": 16.2, "298 K": 19.3, "600 K": 23.0, "1000 K": 24.2}, "isochoric_specific_heat_at_298_K_J_per_g_K": 0.295, "mean_on_site_force_constant_N_per_m": {"Li": 79, "Ba": 95, "Re": 941, "N": 248}, "rms_displacement_along_one_axis_at_298_K_Å": {"Li": 0.118, "Ba": 0.093, "Re": 0.072, "N": 0.101}, "rms_displacement_along_one_axis_at_0_K_Å": {"Li": 0.082, "Ba": 0.038, "Re": 0.029, "N": 0.062}, "rms_displacement_by_axis_at_298_K_Å": {"Li": {"a": 0.122, "b": 0.094, "c": 0.147}, "Ba": {"a": 0.09, "b": 0.098, "c": 0.088}, "Re": {"a": 0.072, "b": 0.065, "c": 0.079}, "N": {"a": 0.102, "b": 0.102, "c": 0.104}}}, "structure": {"cell": {"a": 6.54, "b": 6.002, "c": 7.485, "beta": 109.71}, "sites": [["Li", "2e", 0.15, 0.25, 0.3644], ["Ba", "2e", 0.6912, 0.25, 0.4217], ["Ba", "2e", 0.7647, 0.25, 0.946], ["Re", "2e", 0.2073, 0.25, 0.7861], ["N", "2e", 0.3727, 0.25, 0.0337], ["N", "2e", 0.3793, 0.25, 0.6343], ["N", "4f", 0.032, 0.0077, 0.7347]], "relaxed_in": "r²SCAN", "starting_structure": "a calculated one from the Materials Project"}, "ground_state": {"method": "r²SCAN", "program": "dft", "energy_above_hull_meV_per_atom": 0, "magnetic_order": "none"}, "notes_on_the_results": {"notes": ["The zone's boundary is listed only where a wave doubles the cell. The softest mode there has 45% of its kinetic energy on Re, 40% on Ba and 13% on N. Li moves furthest."]}, "run_times": {"this_property": ["r²SCAN single point (16 atoms, 128 k-points): 28 s on 4 vCPUs (AMD EPYC).", "r²SCAN single point, 128 runs: from 10 s (16 atoms, 128 k-points) to 43 s (32 atoms, 64 k-points) on 16 vCPUs (AMD EPYC), summing to 51 min.", "r²SCAN DFPT permittivity and Born charges with their ground state (16 atoms, 60 k-points, further k-points of its own for the field's response): 23 s on 16 vCPUs (AMD EPYC).", "phonopy, phonon spectrum and thermal properties from given force constants (16 atoms): 10 s on 4 vCPUs (Intel Xeon).", "phonopy, phonon density of states from given force constants (16 atoms): 4 s on 4 vCPUs (Intel Xeon).", "phonopy, phonon dispersion from given force constants (16 atoms): 1 s on 4 vCPUs (Intel Xeon).", "Together these used 14 vCPU-hours."]}}